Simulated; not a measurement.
{"formula": "SrPt2AlSn", "space_group": "P4/nmm", "property": "optical response and colour of a metal", "method": {"name": "r²SCAN", "program": "dft", "known_error": "In our tests on 21 metals, its reflectance near 633 nm missed the measured one by 4 percentage points in the median, but by 19 to 28 in copper, TiN and AuAl₂, and in an earlier test by 38 in VN."}, "notes": ["The spectrum is that of independent particles, without local fields or spin–orbit coupling. The free electrons' damping isn't calculated, but taken as 0.1 eV. The transitions between bands are smeared by 0.1 eV, and their lifetimes, which would smooth peaks and dips, are left out.", "A reflectance is a flat surface's at normal incidence, and the colour is that of its mirror reflection in daylight. They and ε are means over polarisations. The film is free-standing and has that mean ε, and the sunlight is AM1.5G. The sphere is far smaller than the wavelength, and a value for a range is a mean over photon energy.", "The lowest plasmon is taken as the first energy at which ε₁ rises through zero with an ε₂ under 2, or under 5 if that zero is sharp. The strongest peak of energy loss can lie far higher. Over 8 eV ε₁ often grazes zero, so the plasmon can be many eV wide, and another zero could have counted. Its energy hasn't been tested against measurement."], "caution": "The crystal's structure or ground state is in some doubt; see the notes after the results.", "values": {"unscreened_plasma_energy_of_free_electrons_eV": 4.8, "least_unscreened_plasma_energy_over_polarisations_eV": 3.4, "polarisation_of_plasmon_and_onset": "across c", "lowest_plasmon_eV": 12.83, "interband_onset_eV": null, "reflectance_percent": {"450 nm": 45, "550 nm": 55, "633 nm": 65, "650 nm": 67}, "permittivity_at_633_nm": {"ε1": -8.3, "ε2": 8.7}, "interband_ε2": {"0.5 eV": 70, "0.75 eV": 54, "1 eV": 33, "1.25 eV": 19, "1.5 eV": 15, "2 eV": 8.3, "3 eV": 6.8, "5 eV": 6.3}, "plasmonic_quality_−ε1/ε2_at_633_nm": 0.96, "colour_CIELAB": {"L*": 80, "a*": 3, "b*": 12, "C*": 12}, "sunlight_absorbed_by_an_opaque_piece_percent": 34, "daylight_through_a_10_nm_film_percent": 44, "width_of_hyperbolic_range_eV": 0.0, "absorption_of_a_small_sphere_in_water_um2_per_um3": {"400 to 700 nm": 31, "700 to 1350 nm": 5.1}, "mean_interband_ε2_from_800_to_2500_nm": 35}, "structure": {"origin_choice": 2, "cell": {"a": 4.43, "c": 10.934}, "sites": [["Sr", "2c", 0.25, 0.25, 0.2556], ["Pt", "2a", 0.75, 0.25, 0], ["Pt", "2c", 0.25, 0.25, 0.6156], ["Al", "2b", 0.75, 0.25, 0.5], ["Sn", "2c", 0.25, 0.25, 0.8644]], "relaxed_in": "r²SCAN", "starting_structure": "a guess, made by putting other elements into a known structure and scaling its cell"}, "ground_state": {"method": "r²SCAN", "program": "dft", "energy_above_hull_meV_per_atom": 77, "magnetic_order": "none"}, "notes_on_the_results": {"notes": ["The free electrons' plasma energy is 4.80 eV (5.4 across c and 3.4 along c). The plasmon is given for light polarised across c, where the crystal conducts best. That polarisation's ε₁ first rises through zero at 4.51 eV, but with an ε₂ of 4.7 that is too damped to count as a plasmon. With such a loss a zero counts only if its width is under a fifth of its energy, and this one's width is 2.40 eV. The lowest zero that is sharp, or has little loss, is the plasmon at 12.83 eV. By axis, the lowest plasmons are: none under 8 eV (a zero at 4.51 eV is too damped) across c and 7.42 eV (a zero at 2.98 eV is too damped) along c.", "For light polarised across c, the ε₂ of the transitions between bands is already over 1 at 0.3 eV, the lowest energy that is looked at, so no onset is given. A clear window, in which it stays under 1 just above the plasmon, is looked for only where the plasmon lies under 5 eV.", "At 633 nm, by axis, ε is −5.9 + 9.3i across c and −13 + 7.6i along c. Depending on the polarisation, it reflects 58% across c and 78% along c, a contrast of 20 points.", "Between 0.5 and 5 eV, a small sphere of it in water absorbs with its most prominent peak at 2.72 eV, where its cross-section for each volume is 47 μm² per μm³ and ε is −2.7 + 3.6i for the polarisation that absorbs most. By 5 eV that cross-section has risen further, to 57. The sphere's plasmon needs ε₁ near −3.5 and a small ε₂.", "From 2.98 eV to 4.51 eV, ε₁ is negative for one polarisation and positive for another, and that is the widest of several such stretches. But to count as hyperbolic it has to be larger in size than ε₂ in both, and no such range is 0.05 eV wide. Within that stretch it comes nearest at 3.60 eV, where ε is −1.4 + 7.1i across c and 2.2 + 5.8i along c.", "The remaining notes are on the crystal's structure and ground state.", "The crystal's relaxation moved far from the starting structure."]}, "run_times": {"this_property": ["r²SCAN single point with independent-particle optics (10 atoms, 294 k-points, 147-point k-mesh for the optics, 160 bands, k·p interpolation between the k-points): 93 s on 4 vCPUs (AMD EPYC)."]}}